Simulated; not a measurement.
{"formula": "Mn3Ni2Pt3", "space_group": "Immm", "property": "altermagnetism and spin splitting", "method": {"name": "r²SCAN", "program": "dft", "known_error": "Its classing of a given order agreed with a second analysis for all 137 antiferromagnets in our tests, so it is as sure as the calculated order and structure."}, "notes": ["These values belong to the calculated collinear order, which may well not be the real one, and another order would have others.", "The values leave out spin–orbit coupling.", "The remaining notes are on the crystal's structure and ground state.", "r²SCAN can give a metal moments that are too large, or that the real one lacks, and can choose the wrong order.", "r²SCAN's large moments on Mn made several metals' volumes over 5% too large in our tests."], "caution": "The crystal's structure or ground state is in some doubt; see the notes after the results.", "values": {"is_altermagnet": false, "largest_spin_moment_within_a_sphere_μB": 4.02}, "structure": {"cell": {"a": 3.702, "b": 3.885, "c": 15.153}, "sites": [["Mn", "2a", 0, 0, 0], ["Mn", "4j", 0.5, 0, 0.3655], ["Ni", "4i", 0, 0, 0.2522], ["Pt", "2c", 0.5, 0.5, 0], ["Pt", "4j", 0.5, 0, 0.1323]], "relaxed_in": "r²SCAN", "starting_structure": "a calculated one from the Alexandria database"}, "ground_state": {"method": "r²SCAN", "program": "dft", "energy_above_hull_meV_per_atom": 74, "magnetic_order": "antiferromagnetic", "kind_of_order_is_decided_in_this_method": false}, "notes_on_the_results": {"notes": ["In the calculated order, spins are opposed in all of the Mn1–Mn2 pairs at 2.82 Å and in none of the Mn1–Mn1 pairs at 3.70 Å. An element's sites are numbered as they come in the structure. The real crystal's pattern can be another.", "It isn't an altermagnet, since a translation takes one spin's atoms to the other's, which makes the two spins' bands the same at every k-point. None of the orders that were searched is one.", "The remaining notes are on the crystal's structure and ground state.", "The magnetic order is undecided, since the lowest states are too close to rank with confidence."]}}